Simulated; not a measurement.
{"defect": "H in place of O", "place": "1.9 Å from the electrode's outer plane at interface 1", "stack": "orthorhombic Hf₀.₅Zr₀.₅O₂ between W(001) electrodes", "series": ["H in place of O, in a stack of orthorhombic Hf₀.₅Zr₀.₅O₂ between W(001) electrodes, by its depth", "Impurities in place of O at interface 1, in a stack of orthorhombic Hf₀.₅Zr₀.₅O₂ between W(001) electrodes, by the element", "H in place of O at the interface, for orthorhombic Hf₀.₅Zr₀.₅O₂ between electrodes, by the electrode"], "model": "The clean cell has 258 atoms and an area of 133 Å², with sides of 11.4 and 11.7 Å. It repeats the electrode and the oxide with no vacuum, so it's a shorted capacitor with two interfaces, whose outer planes of metal are 18.3 Å apart. The electrode is 6 atomic planes of bcc W(001). It's strained by +3.0% and −1.2% in the plane, to fit the oxide, which has r²SCAN's lattice. The oxide has its exact formula, with no further oxygen for the electrode. Its interior is polarised across the layers, from interface 2 towards interface 1, and its planes of Hf and Zr alternate. From interface 1 to 2, its planes of 10 cations have 10, 20, 20, 20, 20, 18 and 12 O atoms before, between and after them. At interface 2 the electrode has drawn O outwards, so that the oxide's outer layers there are rebuilt and have O vacancies of their own. The learned potential PET-MAD annealed its faces from 2200 K, with springs that kept the electrode whole and the layers from mixing. r²SCAN took the lowest of 3 such stacks, tried 14 local disturbances on it (none of the last round lowered it by over 0.06 eV), and relaxed its atoms and period. It is one model, and a real interface has many structures.", "method": "Plane-wave PAW DFT, with waves that fade out about a cutoff of 510 eV and end at 561, a shifted 2×2×1 k-mesh and 0.2 eV of Gaussian smearing, extrapolated to none. The meta-GGA r²SCAN relaxed all the atoms. The screened hybrid HSE06, the meta-GGA LAK and the GGA PBEsol are single points on its structures. Each functional's last run had a search for lower electronic states, and a free spin unless a note says otherwise. A hybrid gives the oxide the widest gap of these, and is the least suited to the metal. The learned potential PET-MAD relaxed 14 starts at this site. r²SCAN relaxed 3 of the resulting forms. Before r²SCAN's lowest form was chosen, another learned potential relaxed 64 distortions of the best so far, and r²SCAN relaxed 3 of the new forms that it gave. The lattice is the clean stack's. Every formation energy includes r²SCAN's step to a 4×4×1 mesh, which is +0.02 eV. The oxide's band edges are its bulk's in the same functional, lined up by the potential at its inner atoms. The cell is neutral, so any charge on the defect comes from the electrodes, whose Fermi level sets it. Every value is for this cell's 7.5 × 10¹³ defects per cm², with no correction to a lone defect. Inside the oxide that density favours smaller charges, lowers a positive defect's levels and raises a negative one's. No value has vibrations or temperature.", "known_errors": "Against 10 measured barriers for electrons, in stacks with stoichiometric interfaces, HSE06 was 1.34 eV off on average (42% of their size), mostly too low. That failed our check, as it did no better between like cases than predicting no change. Against 8 measured barriers for electrons, in stacks with oxidised interfaces, HSE06 was 0.80 eV off on average (25% of their size), mostly too low. That failed our check, as it did no better between like cases than predicting no change. A defect's shift of the barrier had the measured sign in 9 of 9 cases in HSE06, as a median over sites, though 7 of those medians were under 0.1 eV. No formation energy or size of a shift was checked. Where this model's barriers differ from a real gate's, a defect inside the oxide can take another charge there, and its energy differs by about its charge times that. In r²SCAN, doubling the cell's area (at one k-point) lowered the formation energies of charged defects inside the oxide by 0.07 to 0.21 eV in HfO₂ (four cases, averaging 3.5% of their mean size) and by 0.4 to 0.5 eV in SiO₂ (three, 23%). It moved two in amorphous Al₂O₃ by −0.1 and +0.7 eV, the second of which had rebuilt the small cell's glass, and two at an interface by up to 0.06 eV. A harder search, from other random starts, agreed within 0.02 eV in 22 of 23 sampled cases, and lowered one O vacancy in a glass by 1.4 eV (23%). Both used only PET-MAD. Further starts from another learned potential lowered 5 of 50 cases by over 0.1 eV, by a median of 0.4 eV (19%) and up to 4.8, and the method says whether this case had those. No search annealed, so a lower form can still be missed, above all in a glass.", "notes": ["In r²SCAN and PBEsol the oxide's inner atoms hold a little charge at the Fermi level, in the tails of the electrode's states or in states of their own."], "conventions": "A formation energy exchanges atoms with H₂ molecules and O₂ molecules. Edges and peaks count from the Fermi level, and the near atoms' places from the defect, with z rising through the oxide from interface 1 to 2. The barrier runs from the Fermi level to the oxide's conduction edge. The bands' shift fades towards a far electrode because the two are shorted. The barrier's shift follows that of the bands back to the nearer interface, and a positive one raises the electrode's effective work function. A peak is one in the density of Kohn–Sham states on the oxide's atoms near the defect, between −5 and +2.8 eV, and isn't a charge transition level. An orbital of both spins that lay wholly on those atoms would count as two states.", "the_site_in_the_clean_stack_in_r²SCAN": [{"atom": "O82", "bonds_angstrom": ["W 2.03", "Hf 2.07", "Hf 2.15"], "bader_charge": -1.34}], "formation_energy_eV": {"HSE06": 4.26, "LAK": 4.44, "r²SCAN": 4.47, "PBEsol": 4.18}, "electron_barrier_of_the_clean_interface_eV": {"HSE06": 1.09, "LAK": 0.78, "r²SCAN": 0.76, "PBEsol": 0.59}, "shift_of_that_barrier_eV": {"HSE06": 0.02, "LAK": 0.03, "r²SCAN": 0.03, "PBEsol": 0.04}, "agreement_of_the_functionals": {"formation_energy": "the same sign in all, with a spread of 0.29 eV, or 7% of its mean size", "shift_of_the_barrier": "within 0.02 eV of zero in some, with a spread of 0.02 eV"}, "relaxed_structure": {"r²SCAN": {"bonds_angstrom": {"H259": {"W75": 1.85, "Hf92": 2.12, "Hf93": 2.32}}, "largest_move_of_a_host_atom_angstrom": {"within 5 Å": 0.29, "beyond": 0.1}, "near_atoms_angstrom": {"H259": [0.0, 0.0, 0.0], "W75": [0.08, 0.38, -1.8], "Hf92": [-0.45, 1.96, 0.68], "Hf93": [0.35, -2.22, 0.59], "O111": [-0.24, 0.62, 2.38], "O102": [1.85, -1.24, 1.78], "O81": [-1.62, -2.42, 0.02], "O99": [-2.48, 1.24, 1.64], "O112": [-0.79, -2.09, 2.46], "O114": [1.38, 2.48, 1.94], "W69": [-1.69, -2.32, -1.98], "Zr123": [1.63, 0.5, 3.1], "Zr122": [-1.89, -0.49, 3.01], "W66": [2.84, -1.48, -1.89], "W76": [-2.59, 2.16, -1.76], "O83": [-1.63, 3.44, -0.29], "W54": [0.49, -1.87, -3.36]}}}, "other_minima_without_the_electronic_search": {"r²SCAN": [{"eV_higher": 0.42, "bonded_to": "one Hf and one W"}, {"eV_higher": 0.46, "bonded_to": "two W and one Hf"}, {"eV_higher": 0.5, "bonded_to": "two W and one Hf"}, {"eV_higher": 0.61, "bonded_to": "two Hf and one W"}]}, "electrons": {"HSE06": {"oxide_edges_nearest_the_defect_in_the_clean_stack_eV": {"valence": -4.48, "conduction": 1.09}, "those_edges_as_the_layer_of_defects_shifts_them_eV": {"valence": -4.46, "conduction": 1.11}, "peaks_that_it_adds_in_that_gap": "none found", "bader_electrons_gained_by_the_electrode": 0.34, "bader_charges": {"H259": -0.66, "W75": -0.03, "Hf92": 2.26, "Hf93": 2.52}, "their_changes_from_the_clean_stack": {"W75": -0.27, "Hf92": -0.2, "Hf93": -0.12}, "spin_on_the_near_atoms_muB": 0.0, "shift_of_the_oxide's_bands_eV_by_distance_from_that_interface": {"4 Å": 0.02, "7 Å": 0.02, "9 Å": 0.01, "12 Å": 0.0, "14 Å": 0.0}}, "LAK": {"oxide_edges_nearest_the_defect_in_the_clean_stack_eV": {"valence": -3.8, "conduction": 0.78}, "those_edges_as_the_layer_of_defects_shifts_them_eV": {"valence": -3.78, "conduction": 0.8}, "peaks_that_it_adds_in_that_gap": "none found", "bader_electrons_gained_by_the_electrode": 0.31, "bader_charges": {"H259": -0.7, "W75": -0.01, "Hf92": 2.26, "Hf93": 2.52}, "their_changes_from_the_clean_stack": {"W75": -0.24, "Hf92": -0.2, "Hf93": -0.12}, "spin_on_the_near_atoms_muB": 0.35, "shift_of_the_oxide's_bands_eV_by_distance_from_that_interface": {"4 Å": 0.02, "7 Å": 0.02, "9 Å": 0.01, "12 Å": 0.0, "14 Å": 0.0}}, "r²SCAN": {"oxide_edges_nearest_the_defect_in_the_clean_stack_eV": {"valence": -3.69, "conduction": 0.76}, "those_edges_as_the_layer_of_defects_shifts_them_eV": {"valence": -3.67, "conduction": 0.78}, "peaks_that_it_adds_in_that_gap": [{"eV": -0.06, "state": "at the Fermi level", "states_on_the_near_atoms": 0.4, "mostly_on": ["H259", "Hf93", "Hf92"]}], "bader_electrons_gained_by_the_electrode": 0.31, "bader_charges": {"H259": -0.66, "W75": -0.02, "Hf92": 2.21, "Hf93": 2.47}, "their_changes_from_the_clean_stack": {"W75": -0.25, "Hf92": -0.2, "Hf93": -0.12}, "spin_on_the_near_atoms_muB": 0.0, "shift_of_the_oxide's_bands_eV_by_distance_from_that_interface": {"4 Å": 0.02, "7 Å": 0.02, "9 Å": 0.01, "12 Å": 0.01, "14 Å": 0.0}}, "PBEsol": {"oxide_edges_nearest_the_defect_in_the_clean_stack_eV": {"valence": -3.28, "conduction": 0.59}, "those_edges_as_the_layer_of_defects_shifts_them_eV": {"valence": -3.26, "conduction": 0.61}, "peaks_that_it_adds_in_that_gap": [{"eV": -0.08, "state": "at the Fermi level", "states_on_the_near_atoms": 0.4, "mostly_on": ["H259", "Hf93"]}], "bader_electrons_gained_by_the_electrode": 0.32, "bader_charges": {"H259": -0.6, "W75": -0.02, "Hf92": 2.1, "Hf93": 2.34}, "their_changes_from_the_clean_stack": {"W75": -0.26, "Hf92": -0.2, "Hf93": -0.13}, "spin_on_the_near_atoms_muB": 0.0, "shift_of_the_oxide's_bands_eV_by_distance_from_that_interface": {"4 Å": 0.03, "7 Å": 0.03, "9 Å": 0.01, "12 Å": 0.01, "14 Å": 0.0}}}, "run_times": ["search of the defect's forms with the learned potential PET-MAD (258 atoms): 164 s on 16 vCPUs (AMD EPYC).", "relaxation with r²SCAN, 7 runs (258 atoms): 137 to 1,976 s each on 16 vCPUs (AMD EPYC, AMD EPYC 9755, Intel Xeon 6975P-C).", "single point with r²SCAN, 4 runs (258 atoms): 420 to 1,668 s each on 32 vCPUs (AMD EPYC, AMD EPYC 9755).", "relaxations with a learned potential, and not DFT (258 atoms): 12 s on one shared H100.", "single point with HSE06, 2 runs (258 atoms): 244 to 324 s each on one H100.", "single point with LAK, 2 runs (258 atoms): 1,555 to 8,912 s each on 32 vCPUs (AMD EPYC, AMD EPYC 9755).", "single point with PBEsol, 2 runs (258 atoms): 696 to 1,727 s each on 32 vCPUs (AMD EPYC, AMD EPYC 9755)."]}